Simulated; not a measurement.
{"material": "amorphous Sc₀.₉Mg₀.₁O₁.₂₄N₀.₁₄ on GaP", "family": "amorphous insulators on silicon, germanium and other cubic channels", "design": {"channel": "GaP", "host": "Sc", "guest": "Mg", "share": 0.1, "nitrogen": 0.1}, "what": "one periodic stack of amorphous Sc₀.₉Mg₀.₁O₁.₂₄N₀.₁₄ and GaP(001), with two interfaces", "formula": "Ga48Mg5Sc48N8O77P40", "method": "A stack is periodic, with two abrupt interfaces on GaP(001), and has no native oxide, interlayer, hydrogen or fixed charge. Both of the channel's faces end in Ga. The insulator has just enough extra anions to take the electrons of the faces' cut bonds. The insulator was melted and quenched between the faces by the learned potential PET-MAD, with every mass set to 25 u, under restraints that keep the channel whole, its back bonds free of anions, the anions apart and the film unpolarised. Then r²SCAN relaxed it for up to about eight steps at one k-point, with the channel's inner planes held, and lined up the two sides by the potentials at their atoms. The insulator's edges are medians over 6 cells of the glass alone, which PET-MAD quenched and r²SCAN relaxed. They are from PBE0 with 1/ε∞ of exact exchange, in one snapshot of PET-MAD's zero-point and 300 K vibrations. The channel's edges are HSE06's at r²SCAN's lattice, with the valence edge raised as spin–orbit coupling raises r²SCAN's. The code is our DFT code, but for the channel's lattice and spin–orbit shift and the glass's ε∞, which are VASP's.", "check_against_measurements": {"summary": "This method failed its check, against internal photoemission from one group on 12 channels and photoemission from seven groups on silicon. Between channels, a change in the insulator's conduction edge over the channel's valence edge was 0.68 eV off (root mean square), where 0.5 was allowed and predicting no change gives 0.70. A change of insulator was 0.69 eV off for electrons, against 0.64, and 0.87 for holes, against 0.92. Without silica, both were about twice as far off as predicting no change. Against internal photoemission, the conduction edges of insulators other than silica lay 0.5 eV too low on silicon, on average, and 0.5 eV too high on germanium. Barriers for holes were 0.7 eV too high on average, and Al₂O₃'s and HfO₂'s on silicon 0.9 to 2.3 eV too high. Nine of the alloy channels weren't compared, SiGe among them. The channel's gap, which the barrier for electrons subtracts, is unchecked, as are the density, the permittivity and the bonds.", "properties": {}}, "caveats": ["The potential feels no long-range field, and it sets where the ions near the interface end up, and so the interface's dipole. Melting eight pairs again in r²SCAN moved their mean barriers by up to 0.7 eV, and the standard errors leave that out.", "A stack has a gap if r²SCAN gives it over 0.3 eV at its one k-point. The others are averaged in, and the mean is unsound if they are the majority.", "By our own rule, a cell is partly crystallised if its cations' strongest Bragg peak is over half a perfect crystal's. Glassy ones have 0.15 to 0.4 of it, and some lie between.", "The hybrid's gaps of these glasses can miss those of real films by about 2 eV either way. Silica's is 9.9 eV against a measured 8.9 (Afanas'ev and Stesmans, 2000)."], "this_stack": {"electron_barrier_ev": 1.233, "hole_barrier_ev": 1.34, "r2scan_gap_at_one_k_point_ev": 1.894}, "mean_of_all_stacks": {"electron_barrier_ev": 1.197, "hole_barrier_ev": 1.375, "percent_with_a_gap": 100.0}, "partly_crystallised": false, "strongest_bragg_peak_of_the_cations": 0.282, "mean_atom_of_the_channel_faces": {"bonds_to_insulator_anions": 1.938, "bonds_to_insulator_cations": 0.25, "bonds_along_the_face": 0.0, "share_with_under_four_bonds": 0.125}, "largest_force_left_ev_angstrom": 0.361, "quench_ps": 14.1, "structure_from_learned_potential": {"lattice_angstrom": [[10.9, 0.0, 0.0], [0.0, 10.9, 0.0], [0.0, 0.0, 31.089]], "sites_fractional": [["Ga", 0.985, 0.0019, 0.4407], ["Ga", 0.2732, 0.2606, 0.4454], ["Ga", 0.9649, 0.4595, 0.4422], ["Ga", 0.2772, 0.7985, 0.4435], ["Ga", 0.5313, 0.0188, 0.4381], ["Ga", 0.7378, 0.2406, 0.4415], ["Ga", 0.4704, 0.4923, 0.4378], ["Ga", 0.7814, 0.7598, 0.4339], ["P", 0.1251, 0.3669, 0.4011], ["P", 0.3856, 0.1322, 0.3964], ["P", 0.131, 0.8928, 0.3978], ["P", 0.3616, 0.6361, 0.3971], ["P", 0.6215, 0.3801, 0.3974], ["P", 0.8705, 0.1281, 0.3952], ["P", 0.6313, 0.8703, 0.3963], ["P", 0.8892, 0.6171, 0.3927], ["Ga", 0.0021, 0.2488, 0.3521], ["Ga", 0.2566, 0.0094, 0.3517], ["Ga", 0.0103, 0.7551, 0.3514], ["Ga", 0.2434, 0.5017, 0.3532], ["Ga", 0.5044, 0.2558, 0.351], ["Ga", 0.751, 0.9997, 0.3508], ["Ga", 0.4987, 0.7471, 0.3521], ["Ga", 0.7482, 0.4997, 0.3512], ["P", 0.125, 0.125, 0.3068], ["P", 0.375, 0.375, 0.3068], ["P", 0.125, 0.625, 0.3068], ["P", 0.375, 0.875, 0.3068], ["P", 0.625, 0.125, 0.3068], ["P", 0.875, 0.375, 0.3068], ["P", 0.625, 0.625, 0.3068], ["P", 0.875, 0.875, 0.3068], ["Ga", 0.0, 0.0, 0.263], ["Ga", 0.25, 0.25, 0.263], ["Ga", 0.0, 0.5, 0.263], ["Ga", 0.25, 0.75, 0.263], ["Ga", 0.5, 0.0, 0.263], ["Ga", 0.75, 0.25, 0.263], ["Ga", 0.5, 0.5, 0.263], ["Ga", 0.75, 0.75, 0.263], ["P", 0.125, 0.375, 0.2191], ["P", 0.375, 0.125, 0.2191], ["P", 0.125, 0.875, 0.2191], ["P", 0.375, 0.625, 0.2191], ["P", 0.625, 0.375, 0.2191], ["P", 0.875, 0.125, 0.2191], ["P", 0.625, 0.875, 0.2191], ["P", 0.875, 0.625, 0.2191], ["Ga", 0.0, 0.25, 0.1753], ["Ga", 0.25, 0.0, 0.1753], ["Ga", 0.0, 0.75, 0.1753], ["Ga", 0.25, 0.5, 0.1753], ["Ga", 0.5, 0.25, 0.1753], ["Ga", 0.75, 0.0, 0.1753], ["Ga", 0.5, 0.75, 0.1753], ["Ga", 0.75, 0.5, 0.1753], ["P", 0.125, 0.125, 0.1315], ["P", 0.375, 0.375, 0.1315], ["P", 0.125, 0.625, 0.1315], ["P", 0.375, 0.875, 0.1315], ["P", 0.625, 0.125, 0.1315], ["P", 0.875, 0.375, 0.1315], ["P", 0.625, 0.625, 0.1315], ["P", 0.875, 0.875, 0.1315], ["Ga", 0.0029, 0.9992, 0.0855], ["Ga", 0.2549, 0.2468, 0.0864], ["Ga", 0.0068, 0.4934, 0.0888], ["Ga", 0.2522, 0.749, 0.0883], ["Ga", 0.5086, 0.0012, 0.0849], ["Ga", 0.7572, 0.2396, 0.0867], ["Ga", 0.5058, 0.4919, 0.0885], ["Ga", 0.7538, 0.7481, 0.088], ["P", 0.1262, 0.3701, 0.042], ["P", 0.3923, 0.1389, 0.041], ["P", 0.1382, 0.8787, 0.0419], ["P", 0.3765, 0.6139, 0.0445], ["P", 0.6354, 0.3704, 0.0455], ["P", 0.8789, 0.1119, 0.0367], ["P", 0.654, 0.8775, 0.0393], ["P", 0.8909, 0.6269, 0.0474], ["Ga", 0.9862, 0.2617, 0.9967], ["Ga", 0.2825, 0.9947, 0.0013], ["Ga", 0.0263, 0.7334, 0.0021], ["Ga", 0.2364, 0.5083, 0.999], ["Ga", 0.5562, 0.2372, 0.9916], ["Ga", 0.8129, 0.9658, 0.9788], ["Ga", 0.4876, 0.7721, 0.0168], ["Ga", 0.7726, 0.4952, 0.0082], ["O", 0.3936, 0.8699, 0.9827], ["N", 0.9625, 0.0359, 0.5852], ["O", 0.4358, 0.9918, 0.7402], ["O", 0.0737, 0.2998, 0.564], ["Sc", 0.2208, 0.526, 0.7601], ["O", 0.5888, 0.4445, 0.7019], ["Sc", 0.1041, 0.1156, 0.5479], ["Sc", 0.179, 0.0215, 0.819], ["N", 0.8119, 0.0012, 0.9196], ["Sc", 0.4023, 0.388, 0.5396], ["Sc", 0.6991, 0.3875, 0.5996], ["O", 0.8595, 0.4934, 0.5821], ["Sc", 0.6736, 0.7148, 0.7761], ["O", 0.2283, 0.165, 0.4929], ["N", 0.5533, 0.5299, 0.8761], ["O", 0.3769, 0.3785, 0.472], ["N", 0.448, 0.9902, 0.6289], ["O", 0.3379, 0.441, 0.8039], ["O", 0.7847, 0.7774, 0.8765], ["O", 0.7827, 0.0114, 0.8158], ["O", 0.9319, 0.8308, 0.9669], ["O", 0.3898, 0.2314, 0.6849], ["O", 0.872, 0.3781, 0.9776], ["O", 0.1229, 0.4986, 0.6318], ["Mg", 0.6883, 0.1477, 0.9176], ["O", 0.1002, 0.9318, 0.6562], ["O", 0.7606, 0.6883, 0.7171], ["Sc", 0.6874, 0.4517, 0.8326], ["O", 0.6245, 0.2752, 0.8174], ["Sc", 0.9291, 0.3817, 0.5351], ["Sc", 0.0167, 0.8388, 0.6047], ["Sc", 0.8685, 0.9638, 0.5316], ["O", 0.8064, 0.5261, 0.8794], ["Sc", 0.7811, 0.1295, 0.6134], ["O", 0.0094, 0.521, 0.4967], ["O", 0.4427, 0.1773, 0.546], ["O", 0.8169, 0.2429, 0.8818], ["O", 0.1125, 0.4383, 0.8698], ["O", 0.3474, 0.5587, 0.5534], ["O", 0.6061, 0.5561, 0.7895], ["O", 0.8971, 0.8646, 0.4627], ["Sc", 0.6624, 0.5873, 0.5129], ["Sc", 0.9437, 0.648, 0.7387], ["Sc", 0.4963, 0.614, 0.5908], ["O", 0.7874, 0.2615, 0.5555], ["O", 0.9379, 0.8585, 0.7297], ["Sc", 0.2703, 0.7242, 0.5474], ["O", 0.6569, 0.5513, 0.627], ["O", 0.207, 0.133, 0.6135], ["O", 0.5301, 0.6025, 0.4758], ["O", 0.3035, 0.0648, 0.9451], ["Mg", 0.4577, 0.4138, 0.9163], ["Sc", 0.176, 0.7342, 0.8276], ["Sc", 0.938, 0.8399, 0.9007], ["O", 0.3311, 0.1631, 0.8046], ["O", 0.9905, 0.0629, 0.497], ["O", 0.1716, 0.0545, 0.7452], ["O", 0.1792, 0.7484, 0.603], ["Sc", 0.22, 0.2134, 0.92], ["Sc", 0.9852, 0.7061, 0.4949], ["N", 0.635, 0.1248, 0.4726], ["O", 0.013, 0.9571, 0.8559], ["O", 0.4183, 0.7873, 0.5775], ["O", 0.1796, 0.7443, 0.4898], ["Sc", 0.2328, 0.6356, 0.662], ["Sc", 0.6049, 0.638, 0.6834], ["Sc", 0.9538, 0.4439, 0.6465], ["Sc", 0.4409, 0.5726, 0.8248], ["Mg", 0.782, 0.6619, 0.5998], ["O", 0.5511, 0.8034, 0.8222], ["O", 0.281, 0.4863, 0.7027], ["O", 0.6463, 0.7095, 0.5606], ["Mg", 0.9599, 0.1239, 0.8947], ["O", 0.0526, 0.276, 0.6671], ["O", 0.3023, 0.8255, 0.6799], ["O", 0.552, 0.0644, 0.8806], ["O", 0.3962, 0.918, 0.4677], ["O", 0.897, 0.746, 0.6379], ["Sc", 0.7946, 0.2107, 0.8113], ["O", 0.13, 0.6246, 0.972], ["O", 0.0539, 0.688, 0.8787], ["O", 0.3648, 0.3561, 0.608], ["N", 0.9137, 0.4666, 0.7101], ["O", 0.8587, 0.3981, 0.81], ["O", 0.4261, 0.6001, 0.6504], ["Sc", 0.2766, 0.9234, 0.6193], ["Sc", 0.7656, 0.3932, 0.9243], ["Sc", 0.6288, 0.1697, 0.5365], ["O", 0.1172, 0.6798, 0.7118], ["O", 0.8004, 0.6611, 0.4825], ["O", 0.5299, 0.7596, 0.7337], ["Sc", 0.3299, 0.1393, 0.7387], ["O", 0.318, 0.6837, 0.7852], ["O", 0.851, 0.3522, 0.4703], ["Sc", 0.2177, 0.3203, 0.8297], ["O", 0.3573, 0.2897, 0.881], ["Sc", 0.7518, 0.361, 0.7092], ["O", 0.6091, 0.2175, 0.6094], ["O", 0.8453, 0.0359, 0.6625], ["Sc", 0.6692, 0.6526, 0.9058], ["O", 0.292, 0.4448, 0.947], ["O", 0.7062, 0.5617, 0.9592], ["O", 0.9368, 0.7935, 0.5479], ["O", 0.3063, 0.8959, 0.8359], ["O", 0.1373, 0.3472, 0.7718], ["O", 0.054, 0.2001, 0.9469], ["N", 0.599, 0.3068, 0.9387], ["Sc", 0.0039, 0.3105, 0.732], ["Sc", 0.4829, 0.9847, 0.939], ["Sc", 0.032, 0.0936, 0.6463], ["O", 0.5753, 0.4431, 0.5505], ["Sc", 0.4191, 0.8422, 0.7789], ["O", 0.8403, 0.2317, 0.7468], ["Sc", 0.4294, 0.1725, 0.6203], ["O", 0.7015, 0.0106, 0.5642], ["O", 0.8056, 0.3123, 0.6479], ["O", 0.0723, 0.5986, 0.7931], ["Sc", 0.4244, 0.414, 0.6753], ["Sc", 0.1806, 0.5704, 0.9085], ["O", 0.2306, 0.9595, 0.5519], ["N", 0.6328, 0.8138, 0.651], ["Sc", 0.1819, 0.3265, 0.618], ["O", 0.5548, 0.8281, 0.9119], ["Mg", 0.422, 0.7973, 0.872], ["Sc", 0.9199, 0.8889, 0.7965], ["Sc", 0.6841, 0.9255, 0.8661], ["Sc", 0.8066, 0.8526, 0.6793], ["Sc", 0.1298, 0.8712, 0.7192], ["Sc", 0.4769, 0.8913, 0.6856], ["O", 0.1379, 0.1671, 0.8632], ["O", 0.3084, 0.6566, 0.8724], ["O", 0.6, 0.0761, 0.9735], ["O", 0.854, 0.7173, 0.7951], ["Sc", 0.9645, 0.5245, 0.8411], ["Sc", 0.5752, 0.8828, 0.594], ["Sc", 0.4756, 0.1975, 0.8441], ["Sc", 0.3463, 0.0426, 0.5136], ["O", 0.1083, 0.8635, 0.7877]]}, "structure_after_r2scan": {"lattice_angstrom": [[10.9, 0.0, 0.0], [0.0, 10.9, 0.0], [0.0, 0.0, 31.089]], "sites_fractional": [["Ga", 0.9758, 0.9978, 0.4404], ["Ga", 0.2643, 0.258, 0.4442], ["Ga", 0.9546, 0.4574, 0.4423], ["Ga", 0.268, 0.7958, 0.4428], ["Ga", 0.5224, 0.0165, 0.4384], ["Ga", 0.7289, 0.2349, 0.4417], ["Ga", 0.4602, 0.4906, 0.4378], ["Ga", 0.7707, 0.7559, 0.4324], ["P", 0.1176, 0.3665, 0.4008], ["P", 0.3806, 0.1316, 0.3957], ["P", 0.1254, 0.8929, 0.397], ["P", 0.3556, 0.6349, 0.3961], ["P", 0.6158, 0.3795, 0.3979], ["P", 0.8643, 0.1264, 0.3947], ["P", 0.6237, 0.8698, 0.3955], ["P", 0.8841, 0.6156, 0.3922], ["Ga", 0.9985, 0.2464, 0.352], ["Ga", 0.2541, 0.0072, 0.3515], ["Ga", 0.0079, 0.7531, 0.3518], ["Ga", 0.2397, 0.4987, 0.3531], ["Ga", 0.502, 0.2541, 0.3511], ["Ga", 0.7475, 0.997, 0.3506], ["Ga", 0.495, 0.7447, 0.3518], ["Ga", 0.7452, 0.4968, 0.3514], ["P", 0.125, 0.125, 0.3068], ["P", 0.375, 0.375, 0.3068], ["P", 0.125, 0.625, 0.3068], ["P", 0.375, 0.875, 0.3068], ["P", 0.625, 0.125, 0.3068], ["P", 0.875, 0.375, 0.3068], ["P", 0.625, 0.625, 0.3068], ["P", 0.875, 0.875, 0.3068], ["Ga", 0.0, 0.0, 0.263], ["Ga", 0.25, 0.25, 0.263], ["Ga", 0.0, 0.5, 0.263], ["Ga", 0.25, 0.75, 0.263], ["Ga", 0.5, 0.0, 0.263], ["Ga", 0.75, 0.25, 0.263], ["Ga", 0.5, 0.5, 0.263], ["Ga", 0.75, 0.75, 0.263], ["P", 0.125, 0.375, 0.2191], ["P", 0.375, 0.125, 0.2191], ["P", 0.125, 0.875, 0.2191], ["P", 0.375, 0.625, 0.2191], ["P", 0.625, 0.375, 0.2191], ["P", 0.875, 0.125, 0.2191], ["P", 0.625, 0.875, 0.2191], ["P", 0.875, 0.625, 0.2191], ["Ga", 0.0, 0.25, 0.1753], ["Ga", 0.25, 0.0, 0.1753], ["Ga", 0.0, 0.75, 0.1753], ["Ga", 0.25, 0.5, 0.1753], ["Ga", 0.5, 0.25, 0.1753], ["Ga", 0.75, 0.0, 0.1753], ["Ga", 0.5, 0.75, 0.1753], ["Ga", 0.75, 0.5, 0.1753], ["P", 0.125, 0.125, 0.1315], ["P", 0.375, 0.375, 0.1315], ["P", 0.125, 0.625, 0.1315], ["P", 0.375, 0.875, 0.1315], ["P", 0.625, 0.125, 0.1315], ["P", 0.875, 0.375, 0.1315], ["P", 0.625, 0.625, 0.1315], ["P", 0.875, 0.875, 0.1315], ["Ga", 0.0001, 0.0001, 0.0855], ["Ga", 0.2533, 0.2481, 0.0868], ["Ga", 0.0033, 0.4965, 0.0893], ["Ga", 0.2509, 0.7492, 0.0872], ["Ga", 0.5071, 0.0023, 0.0845], ["Ga", 0.7537, 0.2413, 0.0866], ["Ga", 0.502, 0.4941, 0.0877], ["Ga", 0.7506, 0.7511, 0.0875], ["P", 0.12, 0.3705, 0.0432], ["P", 0.3877, 0.1391, 0.0408], ["P", 0.1317, 0.8774, 0.0413], ["P", 0.3706, 0.6118, 0.0414], ["P", 0.6272, 0.3675, 0.0451], ["P", 0.8712, 0.1112, 0.0373], ["P", 0.6477, 0.8781, 0.0376], ["P", 0.8851, 0.6269, 0.0473], ["Ga", 0.9736, 0.2674, 0.9996], ["Ga", 0.2728, 0.9977, 0.0013], ["Ga", 0.0177, 0.733, 0.001], ["Ga", 0.2235, 0.5037, 0.997], ["Ga", 0.5432, 0.2348, 0.9899], ["Ga", 0.802, 0.967, 0.9774], ["Ga", 0.4796, 0.7735, 0.0137], ["Ga", 0.7614, 0.4971, 0.009], ["O", 0.3813, 0.8735, 0.982], ["N", 0.9434, 0.0321, 0.584], ["O", 0.3618, 0.9774, 0.736], ["O", 0.0597, 0.2973, 0.5588], ["Sc", 0.1808, 0.523, 0.7573], ["O", 0.5681, 0.4415, 0.7023], ["Sc", 0.0861, 0.1103, 0.5472], ["Sc", 0.1673, 0.0105, 0.829], ["N", 0.807, 0.0061, 0.9181], ["Sc", 0.3888, 0.3779, 0.5387], ["Sc", 0.6804, 0.3811, 0.5999], ["O", 0.8385, 0.4885, 0.5814], ["Sc", 0.6435, 0.7165, 0.7752], ["O", 0.2157, 0.1619, 0.4904], ["N", 0.5117, 0.5461, 0.8762], ["O", 0.3689, 0.3743, 0.4707], ["N", 0.4257, 0.9832, 0.6268], ["O", 0.2998, 0.4329, 0.8013], ["O", 0.7571, 0.776, 0.8784], ["O", 0.776, 0.0135, 0.8159], ["O", 0.9193, 0.8287, 0.9666], ["O", 0.3703, 0.2232, 0.6845], ["O", 0.8581, 0.3791, 0.978], ["O", 0.1035, 0.4967, 0.6285], ["Mg", 0.6697, 0.1467, 0.9142], ["O", 0.0892, 0.9176, 0.6512], ["O", 0.7341, 0.6831, 0.7169], ["Sc", 0.6483, 0.4539, 0.8337], ["O", 0.5948, 0.273, 0.8183], ["Sc", 0.9111, 0.3776, 0.5341], ["Sc", 0.9946, 0.8333, 0.6026], ["Sc", 0.8503, 0.963, 0.5309], ["O", 0.7707, 0.5249, 0.8791], ["Sc", 0.7718, 0.1234, 0.614], ["O", 0.9931, 0.5198, 0.4966], ["O", 0.4264, 0.1746, 0.5449], ["O", 0.7982, 0.2499, 0.8816], ["O", 0.0784, 0.4265, 0.8673], ["O", 0.3307, 0.5479, 0.5522], ["O", 0.5704, 0.5588, 0.7901], ["O", 0.8869, 0.8598, 0.4602], ["Sc", 0.6457, 0.5853, 0.5127], ["Sc", 0.9168, 0.6439, 0.7374], ["Sc", 0.4765, 0.6061, 0.59], ["O", 0.7718, 0.2575, 0.5554], ["O", 0.9264, 0.8462, 0.7267], ["Sc", 0.2519, 0.7096, 0.5446], ["O", 0.6361, 0.5473, 0.6267], ["O", 0.1889, 0.1326, 0.6115], ["O", 0.512, 0.6029, 0.4764], ["O", 0.2881, 0.0729, 0.9455], ["Mg", 0.4343, 0.4089, 0.9136], ["Sc", 0.1384, 0.7395, 0.8292], ["Sc", 0.9135, 0.8322, 0.9003], ["O", 0.2887, 0.1494, 0.8015], ["O", 0.9747, 0.0598, 0.496], ["O", 0.1065, 0.1033, 0.7153], ["O", 0.1549, 0.7372, 0.5976], ["Sc", 0.2036, 0.2233, 0.9219], ["Sc", 0.9683, 0.7042, 0.4938], ["N", 0.6277, 0.1192, 0.4729], ["O", 0.0163, 0.9006, 0.8497], ["O", 0.3954, 0.7799, 0.5767], ["O", 0.165, 0.7385, 0.487], ["Sc", 0.2131, 0.623, 0.6591], ["Sc", 0.5801, 0.6318, 0.6827], ["Sc", 0.9339, 0.4422, 0.6456], ["Sc", 0.3998, 0.5656, 0.8212], ["Mg", 0.7622, 0.6545, 0.599], ["O", 0.5311, 0.8167, 0.8203], ["O", 0.2573, 0.477, 0.7024], ["O", 0.6258, 0.7058, 0.5607], ["Mg", 0.9389, 0.1448, 0.9007], ["O", 0.0256, 0.2794, 0.6585], ["O", 0.2817, 0.8052, 0.6742], ["O", 0.5345, 0.0634, 0.8771], ["O", 0.3855, 0.9159, 0.4665], ["O", 0.874, 0.7412, 0.6369], ["Sc", 0.7723, 0.2188, 0.8113], ["O", 0.1182, 0.6206, 0.9708], ["O", 0.0184, 0.6689, 0.88], ["O", 0.3476, 0.3501, 0.6075], ["N", 0.8998, 0.4619, 0.7099], ["O", 0.8152, 0.4062, 0.8085], ["O", 0.405, 0.5887, 0.6493], ["Sc", 0.2594, 0.9071, 0.6137], ["Sc", 0.7466, 0.3947, 0.9258], ["Sc", 0.6144, 0.1646, 0.5379], ["O", 0.0972, 0.6683, 0.7109], ["O", 0.7824, 0.6576, 0.481], ["O", 0.501, 0.764, 0.7342], ["Sc", 0.2783, 0.1391, 0.732], ["O", 0.2844, 0.6814, 0.7848], ["O", 0.8408, 0.3482, 0.4692], ["Sc", 0.1827, 0.3112, 0.8273], ["O", 0.3354, 0.2825, 0.8768], ["Sc", 0.7369, 0.3642, 0.7111], ["O", 0.5915, 0.2103, 0.6085], ["O", 0.832, 0.0262, 0.6625], ["Sc", 0.6431, 0.6523, 0.9075], ["O", 0.2644, 0.425, 0.9448], ["O", 0.6887, 0.5621, 0.9606], ["O", 0.914, 0.7913, 0.5459], ["O", 0.2911, 0.8861, 0.8424], ["O", 0.1014, 0.3407, 0.7704], ["O", 0.0399, 0.2104, 0.9493], ["N", 0.5806, 0.3089, 0.9369], ["Sc", 0.9911, 0.2801, 0.7256], ["Sc", 0.4634, 0.9857, 0.9357], ["Sc", 0.032, 0.0883, 0.6499], ["O", 0.5593, 0.438, 0.5496], ["Sc", 0.3823, 0.8399, 0.779], ["O", 0.8227, 0.2287, 0.7475], ["Sc", 0.4094, 0.1665, 0.619], ["O", 0.6836, 0.0053, 0.5649], ["O", 0.7818, 0.3114, 0.6496], ["O", 0.037, 0.6062, 0.7932], ["Sc", 0.404, 0.4061, 0.6754], ["Sc", 0.1484, 0.5586, 0.9066], ["O", 0.2129, 0.9581, 0.5493], ["N", 0.6076, 0.8092, 0.6512], ["Sc", 0.1606, 0.3255, 0.613], ["O", 0.5342, 0.8266, 0.9116], ["Mg", 0.4045, 0.7726, 0.8736], ["Sc", 0.9074, 0.8936, 0.7912], ["Sc", 0.6598, 0.9198, 0.8604], ["Sc", 0.7844, 0.8471, 0.6782], ["Sc", 0.1165, 0.8558, 0.7131], ["Sc", 0.4455, 0.8851, 0.6842], ["O", 0.107, 0.1573, 0.8669], ["O", 0.2684, 0.6485, 0.8698], ["O", 0.5856, 0.0747, 0.9692], ["O", 0.8239, 0.7334, 0.7939], ["Sc", 0.9315, 0.5219, 0.841], ["Sc", 0.556, 0.8762, 0.5931], ["Sc", 0.4453, 0.1863, 0.8393], ["Sc", 0.3313, 0.0403, 0.5122], ["O", 0.1201, 0.8924, 0.7789]]}, "definitions": "The barrier for holes is the channel's valence edge less the insulator's, and that for electrons is the insulator's conduction edge less the channel's. By our own rule, the glass's valence edge passes over one filled level for every 20 anions, which in oxides usually puts it 0.2 to 0.7 eV under the highest, and with nitrogen can put it further. Its conduction edge passes over up to as many empty levels that are spread over fewer than ten atoms.", "run_times": ["r²SCAN and HSE06 on the channel's crystal in our DFT code (8 atoms): 15 s on 16 vCPUs (AMD EPYC).", "melt, quench and vibrations of the glass with PET-MAD, 6 runs (114 atoms): 1,962 to 2,820 s each on 4 vCPUs (AMD EPYC).", "r²SCAN relaxation of the glass in our DFT code, 6 runs (114 atoms): 216 to 716 s each on 16 vCPUs (Intel Xeon).", "levels of the glass in our DFT code, once with HSE06 and twice with dielectric-dependent PBE0, 6 runs (114 atoms): 264 to 464 s each on 16 vCPUs (AMD EPYC).", "melt and quench of the insulator on the channel with PET-MAD, 10 runs (226 atoms): 591 to 1,302 s each on 16 vCPUs (AMD EPYC, Intel Xeon).", "r²SCAN relaxation of the stack in our DFT code, 10 runs (226 atoms): 147 to 537 s each on 16 vCPUs (Intel Xeon)."]}